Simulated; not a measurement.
{"formula": "PtO2", "space_group": "P6_3mc", "property": "point defect", "of": {"defect": "interstitial O"}, "method": {"name": "r²SCAN+rVV10 supercell at one k-point, searched from several starting structures in PBEsol, corrected for its size, and set against HSE06's band edges", "program": "VASP 6.6.1, with our DFT code for the band edges and the permittivity, and pydefect 0.10.1 for the correction"}, "notes": ["Charges from 0 to −2 were calculated, in a supercell of 72 atoms whose images lie 10.3 Å apart. There, at one mean-value k-point, away from Γ, VASP relaxed eleven defect structures with PBEsol, and then, with r²SCAN+rVV10, the best at each charge that the defect held. A relaxation stops, often at its first step in the second functional, once it is predicted to gain under 4 meV more in the first or 8 meV in the second, and that gain is counted. One that runs out of steps may have up to 50 meV left. The size correction (after Kumagai and Oba) uses a static permittivity of 3.7 to 12.9 by axis.", "Only its likeliest places were calculated, so a lower one may have been missed. Only the nearest neighbours are listed, so longer bonds may be left out. In such a compound of Pt, HSE06's gap may be too wide as well as too narrow, and the levels' depths err with it. The edges' error also passes into the formation energies of charged states, and of those with a shallow or localised carrier.", "The remaining notes are on the crystal's structure and ground state.", "In our tests on compounds of Rh, Ir, Pd, Pt or Au with oxygen or a halogen, the gap in r²SCAN+rVV10 was typically 30 to 50% narrower than HSE06's, which may itself be too wide."], "caution": "Some of these results are doubtful; see the notes after them.", "structure": {"cell": {"a": 3.118, "c": 8.246}, "sites": [["Pt", "2b", "1/3", "2/3", 0], ["O", "2a", 0, 0, 0.1133], ["O", "2b", "1/3", "2/3", 0.387]], "relaxed_in": "r²SCAN+rVV10", "starting_structure": "a calculated one from the Materials Project"}, "values": {"host_band_gap_eV": 3.04, "stable_charges": [0], "further_charges_may_be_stable": true, "transition_levels": [], "formation_energy_with_fermi_level_at_valence_band_top_eV": {"0": 2.29}, "formation_energy_with_fermi_level_in_mid_gap_eV": 2.29, "growth_for_these_energies": {"chemical_potentials_from_elements_at_0_K_eV": {"O": -0.61}, "in_equilibrium_with": ["solid Pt₃O₄ from the Materials Project"]}}, "ground_state": {"method": "r²SCAN+rVV10", "program": "our DFT code", "energy_above_hull_meV_per_atom": 73, "magnetic_order": "none"}, "notes_on_the_results": {"notes": ["Aligned by the mean electrostatic potential, HSE06's valence-band top lies 0.93 eV below r²SCAN+rVV10's, and its conduction-band bottom 0.52 eV above r²SCAN+rVV10's, whose gap is 1.60 eV with the supercell's settings. These values leave out spin–orbit coupling, which widens the ground state's gap by 0.02 eV. Unless it is said below, a deep level stays put while those edges move, so its depth changes by that edge's shift.", "The defect is neutral at every Fermi level, with no level in the gap.", "At a charge of 0, it has 1 O at 1.40 Å, and one O atom has moved 0.8 Å away from it.", "By these energies the crystal can't form from O₂ at 1000 K and 1 bar (−1.10 eV for O), so the growth that needs the least of that gas is taken, whether or not it is the best. From its element at 0 K, whatever else that would form, it costs 0.61 eV less.", "No run was made at a positive charge, since the search stops where PBEsol shows no level of the defect's own for more holes, so such a state isn't ruled out.", "With the Fermi level at the valence-band top, the formation energy is 7.08 eV at a charge of −1 and 9.86 eV at −2. By these runs those charges are never stable, and in a larger cell the defect may not keep them.", "The remaining notes are on the crystal's structure and ground state.", "The crystal lies 73 meV per atom above another structure of this formula, a measured one (COD 1530633) in space group Pnnm."], "on_the_method": {"known_error": "This sort of defect wasn't checked systematically, but donors' levels deeper than 0.1 eV were 0.4 eV from measured ones on average, and anion vacancies' 0.6 eV; formation energies were 0.5 eV off for Schottky and Frenkel pairs, nearly all in halides, and a like calculation of neutral oxygen vacancies was 0.8 eV off."}}, "run_times": {"this_property": ["Our DFT code, r²SCAN single point, 2 runs (6 atoms): 5 s (192 k-points) and 7 s (720 k-points) on 4 vCPUs (AMD EPYC).", "Our DFT code, r²SCAN single point with band energies, 3 runs (6 atoms, 192 k-points): from 6 s (bands at 30 k-points) to 8 s (bands at 89 k-points) on 4 vCPUs (AMD EPYC), summing to 20 s.", "Our DFT code, HSE06 single point with band energies (6 atoms, 192 k-points, bands at 5 k-points): 35 s on 16 vCPUs (Intel Xeon).", "Our DFT code, r²SCAN single point with band energies (6 atoms, 324 k-points, bands at 4 k-points): 9 s on 4 vCPUs (Intel Xeon).", "Our DFT code, r²SCAN DFPT Γ-point phonons, permittivity and Born charges with their ground state (6 atoms, 324 k-points, further k-points of its own for the field's response): 71 s on 4 vCPUs (Intel Xeon).", "pydefect, finite-size charge corrections, 7 runs: 2 to 3 s each on 4 vCPUs (AMD EPYC), summing to 20 s.", "Its runs, timed or not, include those on the perfect crystal, and any on an element, but not those behind its hull of competing phases."]}}